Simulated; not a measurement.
{"formula": "ZnGeF4", "space_group": "P-1", "property": "large polarons", "method": {"name": "r²SCAN+rVV10, by Fröhlich's model and Feynman's solution of it, from the band masses, the Born charges and the vibrations at Γ, with the response to a field in r²SCAN", "program": "dft", "known_error": "In our tests on six simple semiconductors and halides, the electrons' coupling lay within 20% of the value that follows from measurements in five (listed by Devreese, arXiv:cond-mat/0004497) and was half of it in CuCl (whose measured phonon we took from memory), and holes, edges of d or f bands and compounds of Pb, Bi or Po weren't tested."}, "notes": ["Masses are in electron masses, at the polar phonons' energy from each band edge, and α is the Fröhlich coupling. The model leaves out short-range forces, which can trap a carrier whatever its α.", "Here k is in the reciprocal vectors of the cell that is given.", "The remaining notes are on the crystal's structure and ground state.", "The gap of a halide in r²SCAN+rVV10 is typically 25 to 35% too narrow, by our tests."], "caution": "Some of these results are doubtful; see the notes after them.", "structure": {"cell": {"a": 4.993, "b": 5.14, "c": 7.16, "alpha": 68.87, "beta": 66.49, "gamma": 85.5}, "sites": [["Zn", "1a", 0, 0, 0], ["Zn", "1e", 0.5, 0.5, 0], ["Ge", "2i", 0.2126, 0.7075, 0.5902], ["F", "2i", -0.0219, 1.0226, 0.287], ["F", "2i", 0.1668, 0.4464, 0.3099], ["F", "2i", 0.2179, 0.4126, 0.8584], ["F", "2i", 0.3863, 0.8674, 0.9058]], "relaxed_in": "r²SCAN+rVV10", "starting_structure": "a calculated one from the Alexandria database"}, "values": {"electron_frohlich_coupling": 4.37, "electron_polaron_binding_meV": 192, "electron_polaron_mass_m_e": 2.4, "hole_frohlich_coupling": 8.9, "hole_polaron_binding_meV": null, "hole_polaron_mass_m_e": null, "mean_longitudinal_polar_phonon_meV": 41}, "ground_state": {"method": "r²SCAN+rVV10", "program": "dft", "energy_above_hull_meV_per_atom": 76, "magnetic_order": "none"}, "notes_on_the_results": {"notes": ["ε∞ is 2.78 and ε₀ is 11.2, and 1/ε∞ − 1/ε₀, as a mean over directions, is 0.266. The longitudinal polar modes that screen most lie between 17 and 72 meV. One mean stands for them only roughly.", "Electrons, at the zone-boundary point k = (0, 0, 0.5): the conductivity mass is 0.74, and α uses ⟨√m⟩² = 0.77. Summed over the polar modes, α is 4.37, and with a mean phonon of 41 meV the length √(ħ/2mω) is 11.0 Å. The polaron is bound by 192 meV, and its mass is 2.4.", "Holes, at the zone-boundary point k = (0, 0, 0.5): the conductivity mass is 2.6, and α uses ⟨√m⟩² = 3.1. Summed over the polar modes, α is 8.90, and with a mean phonon of 41 meV the length √(ħ/2mω) is 5.5 Å. The polaron is bound by 464 meV, and its mass is 500. With the band's anisotropy, the coupling is taken to add to the polaron's mass as α = 11.06 would in a round band. By direction and band, the masses run from about 1.3 to 9.7 or more, so one mass stands for them only roughly. The polaron's binding and mass count as no value, since so strongly coupled a carrier may well trap itself and hop, which a large polaron's model doesn't describe."]}, "run_times": {"this_property": ["r²SCAN+rVV10 finite-difference Γ-point phonons with their ground state (12 atoms, 72 k-points): 89 s on 16 vCPUs (Intel Xeon).", "r²SCAN DFPT permittivity and Born charges with their ground state (12 atoms, 72 k-points, further k-points of its own for the field's response): 15 s on 16 vCPUs (AMD EPYC).", "r²SCAN+rVV10 single point with band energies (12 atoms, 72 k-points, bands at 189 k-points): 7 s on 16 vCPUs (AMD EPYC).", "r²SCAN+rVV10 single point with band energies (12 atoms, 72 k-points, bands at 8 k-points): 7 s on 4 vCPUs (AMD EPYC).", "Together these used 30 vCPU-minutes."]}}